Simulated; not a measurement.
{"formula": "Sr5Pu5O18", "space_group": "P-1", "property": "Bader charges", "method": {"name": "r²SCAN+U (U = 1 eV on Pu), with Bader's analysis of the density", "program": "our DFT code", "known_error": "In our tests on over 100 crystals, our DFT code's and VASP's mean charges of an element differed by 0.01 e in the median, and by about 0.3 e at most, in perchlorates, where our DFT code's match a calculation with all the electrons."}, "notes": ["Sites are numbered by element in the order of the structure's list, and are given only where an element's atoms differ by 0.05 e or more.", "A Bader charge is not an oxidation state: in a salt it's usually smaller, and in an alloy it also counts how the atoms share the space.", "Our own script averages the atoms' charges, and gives any maximum of the density on a bond between two like atoms of a non-metal or metalloid to those atoms.", "The values leave out spin–orbit coupling.", "The remaining notes are on the crystal's structure and ground state.", "r²SCAN+U can choose the wrong magnetic order, or give one to a crystal that really has none."], "caution": "The crystal's structure or ground state is in some doubt; see the notes after the results.", "structure": {"cell": {"a": 6.966, "b": 7.618, "c": 8.625, "alpha": 99.83, "beta": 97.49, "gamma": 107.42}, "sites": [["Sr", "1a", 0, 0, 0], ["Sr", "2i", 0.199, 0.3969, 0.4207], ["Sr", "2i", 0.4032, 0.8059, 0.8061], ["Pu", "1c", 0, 0.5, 0], ["Pu", "2i", 0.2125, 0.9228, 0.4159], ["Pu", "2i", 0.3803, 0.3023, 0.8065], ["O", "2i", 0.0123, 0.7299, 0.167], ["O", "2i", 0.0177, 0.6688, 0.8497], ["O", "2i", 0.1365, 0.1514, 0.5871], ["O", "2i", 0.1748, 0.7169, 0.5335], ["O", "2i", 0.247, 0.109, 0.282], ["O", "2i", 0.3339, 0.103, 0.9317], ["O", "2i", 0.3334, 0.5589, 0.0027], ["O", "2i", 0.4564, 0.4986, 0.6828], ["O", "2i", 0.5043, 0.897, 0.3489]], "relaxed_in": "r²SCAN+U (U = 1 eV on Pu)", "starting_structure": "a guess, made by putting other elements into another crystal's structure, and relaxing or resizing it with learned potentials"}, "values": {"mean_charges_e": {"Sr": 1.64, "Pu": 2.6, "O": -1.18}, "charges_of_unlike_sites_e": {"Pu1": 2.67, "Pu2": 2.59, "Pu3": 2.58, "O1": -1.14, "O2": -1.13, "O3": -1.22, "O4": -1.18, "O5": -1.13, "O6": -1.18, "O7": -1.23, "O8": -1.16, "O9": -1.26}, "mean_basin_volumes_Å3": {"Sr": 16.5, "Pu": 14.9, "O": 14.7}}, "ground_state": {"method": "r²SCAN+U", "program": "our DFT code", "energy_above_hull_meV_per_atom": 0, "magnetic_order": "antiferromagnetic"}, "notes_on_the_results": {"notes": ["The remaining notes are on the crystal's structure and ground state.", "The ground state's moments on plutonium are the spins alone, without the orbital moments that spin–orbit coupling brings. The real moments on plutonium, and their order, may be quite different, or they may vanish."]}, "run_times": {"this_property": ["Our DFT code, r²SCAN+U single point with Bader charges (56 atoms, 64 k-points, spin-polarised): 9.3 min on 16 vCPUs (Intel Xeon)."]}}